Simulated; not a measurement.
{"formula": "Ta3Nb4Pd", "space_group": "Pmmm", "property": "electric field gradients and quadrupole couplings", "method": {"name": "r²SCAN", "program": "our DFT code", "known_error": "In our tests on 74 crystals, 83 quadrupole couplings of various elements lay typically 10% from the measured ones, and within 25% four times in five, though small ones can be far off."}, "notes": ["The gradients are for atoms at rest. Vzz is the tensor's principal value of largest size. A coupling is the size of eQVzz/h, for the isotope's tabulated quadrupole moment Q (Stone, IAEA, INDC(NDS)-0833, 2021). A site's number counts its element's sites in the structure's order.", "Spin–orbit coupling is left out, which can move the gradients at and beside Ta. In our tests it moved some heavy elements' by next to nothing, and Bi's in Bi₂Se₃ by over half.", "The gradient at Pd is what is left of large parts that cancel. In our repeats of gradients over 0.3 × 10²¹ V/m² that passed our other checks, our DFT code's and VASP's sizes differed by over a quarter at 3 of 36 sites of Pd and 12 of 55 of Pt."], "caution": "Some of these results are doubtful; see the notes after them.", "values": {"sites": {"Ta1": {"Vzz_1e21_V_per_m2": -1.58, "asymmetry": 0.44, "isotope": "181Ta", "quadrupole_coupling_size_MHz": 121, "highest_NQR_line_MHz": 25.4}, "Ta2": {"Vzz_1e21_V_per_m2": -12.1, "asymmetry": 0.79, "isotope": "181Ta", "quadrupole_coupling_size_MHz": 928, "highest_NQR_line_MHz": 186}, "Nb1": {"Vzz_1e21_V_per_m2": 1.03, "asymmetry": 0.9, "Vzz_axis": "along c", "isotope": "93Nb", "quadrupole_coupling_size_MHz": 7.96, "highest_NQR_line_MHz": 1.24}, "Nb2": {"Vzz_1e21_V_per_m2": 3.99, "asymmetry": 0.21, "Vzz_axis": "along b", "isotope": "93Nb", "quadrupole_coupling_size_MHz": 30.9, "highest_NQR_line_MHz": 5.13}, "Nb3": {"Vzz_1e21_V_per_m2": 2.23, "asymmetry": 0.12, "Vzz_axis": "along c", "isotope": "93Nb", "quadrupole_coupling_size_MHz": 17.3, "highest_NQR_line_MHz": 2.88}, "Pd": {"Vzz_1e21_V_per_m2": 8.05, "asymmetry": 0.63, "isotope": "105Pd", "quadrupole_coupling_size_MHz": 128, "highest_NQR_line_MHz": 36.1}}}, "structure": {"cell": {"a": 3.316, "b": 4.693, "c": 9.048}, "sites": [["Ta", "1a", 0, 0, 0], ["Ta", "2r", 0, 0.5, 0.2528], ["Nb", "1f", 0.5, 0.5, 0], ["Nb", "1h", 0.5, 0.5, 0.5], ["Nb", "2s", 0.5, 0, 0.2531], ["Pd", "1c", 0, 0, 0.5]], "relaxed_in": "r²SCAN", "starting_structure": "a calculated one from the Alexandria database"}, "ground_state": {"method": "r²SCAN", "program": "our DFT code", "energy_above_hull_meV_per_atom": 58, "magnetic_order": "none"}, "notes_on_the_results": {"notes": ["At Nb1, a coarser mesh of k-points changes the gradient by 14%.", "At Nb3, a coarser mesh of k-points changes the gradient by 7%.", "By Löwdin's projections, Nb1's d orbitals hold 4.42 electrons, and dxy + dx²−y² − (dxz + dyz)/2 − dz² is −0.04, with z along the axis of Vzz; Nb2's d orbitals hold 4.32 electrons, and dxy + dx²−y² − (dxz + dyz)/2 − dz² is +0.36, with z along the axis of Vzz; Nb3's d orbitals hold 4.32 electrons, and dxy + dx²−y² − (dxz + dyz)/2 − dz² is +0.12, with z along the axis of Vzz. These counts move charge from anions to cations, so they compare only between sites with like neighbours, and to about 0.03 electron. A positive imbalance makes Vzz more positive, but uneven p orbitals, which aren't counted, often outweigh it.", "At Ta1, Ta2 and Pd, a coarser mesh of k-points may change the gradient by up to a quarter, or by 0.04 × 10²¹ V/m² where it is small.", "Where the asymmetry is near 1, Vzz's sign and axis say little."]}, "run_times": {"this_property": ["Our DFT code, r²SCAN single point with electric field gradients, 2 runs (8 atoms): 19 s (1,300 k-points) and 25 s (2,808 k-points) on 16 vCPUs (Intel Xeon).", "Our DFT code, r²SCAN single point (8 atoms, 616 k-points): 24 s on 4 vCPUs (AMD EPYC).", "Together these used 13 vCPU-minutes."]}}